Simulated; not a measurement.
{"formula": "SrHfTiIr2", "space_group": "I-4m2", "property": "optical response and colour of a metal", "method": {"name": "r²SCAN", "program": "dft", "known_error": "In our tests on 21 metals, its reflectance near 633 nm missed the measured one by 4 percentage points in the median, but by 19 to 28 in copper, TiN and AuAl₂, and in an earlier test by 38 in VN."}, "notes": ["The spectrum is that of independent particles, without local fields or spin–orbit coupling. The free electrons' damping isn't calculated, but taken as 0.1 eV. The transitions between bands are smeared by 0.1 eV, and their lifetimes, which would smooth peaks and dips, are left out.", "A reflectance is a flat surface's at normal incidence, and the colour is that of its mirror reflection in daylight. They and ε are means over polarisations. The film is free-standing and has that mean ε, and the sunlight is AM1.5G. The sphere is far smaller than the wavelength, and a value for a range is a mean over photon energy. The dip is the lowest clear local minimum from 390 to 750 nm, and its place is only rough.", "The lowest plasmon is taken as the first energy at which ε₁ rises through zero with an ε₂ under 2, or under 5 if that zero is sharp. The strongest peak of energy loss can lie far higher. Over 8 eV ε₁ often grazes zero, so the plasmon can be many eV wide, and another zero could have counted. Its energy hasn't been tested against measurement."], "values": {"unscreened_plasma_energy_of_free_electrons_eV": 2.81, "least_unscreened_plasma_energy_over_polarisations_eV": 2.65, "polarisation_of_plasmon_and_onset": "along c", "lowest_plasmon_eV": 9.55, "interband_onset_eV": null, "reflectance_percent": {"450 nm": 45, "550 nm": 45, "633 nm": 47, "650 nm": 47}, "permittivity_at_633_nm": {"ε1": 4.9, "ε2": 17}, "dip_in_reflectance": {"wavelength_nm": 390, "reflectance_percent": 39}, "interband_ε2": {"0.5 eV": 54, "0.75 eV": 30, "1 eV": 19, "1.25 eV": 17, "1.5 eV": 14, "2 eV": 17, "3 eV": 11, "5 eV": 11}, "colour_CIELAB": {"L*": 73, "a*": 2, "b*": 1, "C*": 2}, "sunlight_absorbed_by_an_opaque_piece_percent": 51, "daylight_through_a_10_nm_film_percent": 28, "width_of_hyperbolic_range_eV": 0.0, "absorption_of_a_small_sphere_in_water_um2_per_um3": {"400 to 700 nm": 14, "700 to 1350 nm": 6.9}, "mean_interband_ε2_from_800_to_2500_nm": 24}, "structure": {"cell": {"a": 4.385, "c": 11.168}, "sites": [["Sr", "2a", 0, 0, 0], ["Hf", "2c", 0, 0.5, 0.25], ["Ti", "2d", 0, 0.5, 0.75], ["Ir", "4e", 0, 0, 0.3799]], "relaxed_in": "r²SCAN", "starting_structure": "a calculated one from the Alexandria database"}, "ground_state": {"method": "r²SCAN", "program": "dft", "energy_above_hull_meV_per_atom": 70, "magnetic_order": "none"}, "notes_on_the_results": {"notes": ["The free electrons' plasma energy is 2.81 eV (2.6 across c and 3.1 along c). The plasmon is given for light polarised along c, where the crystal conducts best. That polarisation's ε₁ first rises through zero at 1.15 eV, but with an ε₂ of 19 that is too damped to count as a plasmon. The lowest zero that is sharp, or has little loss, is the plasmon at 9.55 eV.", "Up to 8 eV, the mean ε₂ of the transitions between bands has a local peak of 14 at 3.4 eV. For light polarised along c, the ε₂ of the transitions between bands is already over 1 at 0.3 eV, the lowest energy that is looked at, so no onset is given. A clear window, in which it stays under 1 just above the plasmon, is looked for only where the plasmon lies under 5 eV.", "At 633 nm, by axis, ε is 5.8 + 14i across c and 3.3 + 25i along c. Depending on the polarisation, it reflects 42% across c and 55% along c, a contrast of 13 points.", "The absorption of a small sphere of it in water has no strong, clear peak between 0.5 and 5 eV, but rises to 44 μm² per μm³ by 5 eV. The sphere's plasmon needs ε₁ near −3.5 and a small ε₂.", "From 4.47 eV to 5.22 eV, ε₁ is negative for one polarisation and positive for another, and that is the widest of several such stretches. But to count as hyperbolic it has to be larger in size than ε₂ in both, and no such range is 0.05 eV wide. Within that stretch it comes nearest at 4.96 eV, where ε is 2.2 + 11i across c and −4.3 + 9.8i along c."]}, "run_times": {"this_property": ["r²SCAN single point with independent-particle optics (5 atoms, 576 k-points, 99 bands, k·p interpolation between the k-points): 89 s on 4 vCPUs (AMD EPYC)."]}}